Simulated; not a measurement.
{"formula": "AgZn2GaO4", "space_group": "I-42m", "property": "point defect", "of": {"defect": "Ga on Zn's site"}, "method": {"name": "r²SCAN supercell at one k-point, searched from several starting structures in PBEsol, relaxed in VASP, given its energies by single points in our DFT code, corrected for its size, and set against HSE06's band edges", "program": "VASP 6.6.1 for the supercells' structures, with our DFT code for their energies, our DFT code for the band edges and the permittivity, and pydefect 0.10.1 for the correction", "known_error": "This sort of defect wasn't checked systematically, but donors' levels deeper than 0.1 eV were 0.4 eV from measured ones on average, and anion vacancies' 0.6 eV; formation energies were 0.5 eV off for Schottky and Frenkel pairs, nearly all in halides, and a like calculation of neutral oxygen vacancies was 0.8 eV off. All those tests but the oxygen vacancies' had VASP's energies for the supercells, and not our DFT code's. The cells weren't relaxed again in our DFT code, which would usually change the energies only slightly."}, "notes": ["Charges from +1 to −1 were calculated, in a supercell of 64 atoms whose images lie 9.7 Å apart. There, at one mean-value k-point, away from Γ, VASP relaxed nine defect structures with PBEsol, and then, with r²SCAN, the best at each charge that the defect held. A relaxation stops, often at its first step in the second functional, once it is predicted to gain under 4 meV more in the first or 8 meV in the second, and that gain is counted. One that runs out of steps may have up to 50 meV left. The size correction (after Kumagai and Oba) uses a static permittivity of 9.4 to 10.9 by axis.", "Only the nearest neighbours are listed, so longer bonds may be left out.", "The remaining notes are on the crystal's structure and ground state.", "r²SCAN puts Cu's and Ag's filled d levels too high, so such a compound's gap is typically 0.8 to 1.5 eV too narrow, and can close."], "caution": "Some of these results are doubtful; see the notes after them.", "values": {"host_band_gap_eV": 1.65, "stable_charges": [1, 0], "further_charges_may_be_stable": true, "transition_levels": [{"charges": "+1/0", "above_valence_band_eV": 1.62, "below_conduction_band_eV": 0.03, "kind": "shallow donor"}], "formation_energy_with_fermi_level_at_valence_band_top_eV": {"+1": -0.65, "0": 0.97}, "formation_energy_with_fermi_level_in_mid_gap_eV": 0.17, "growth_for_these_energies": {"chemical_potentials_from_elements_at_0_K_eV": {"Ga": -4.55, "Zn": -2.71}, "in_equilibrium_with": ["the phases into which the crystal would decompose, in its place", "elemental Ag", "solid ZnO from the Materials Project", "solid AgGaO₂ from the Materials Project", "solid ZnGa₂O₄ from the Materials Project"]}}, "structure": {"cell": {"a": 4.84, "c": 8.588}, "sites": [["Ag", "2a", 0, 0, 0], ["Zn", "4d", 0, 0.5, 0.25], ["Ga", "2b", 0, 0, 0.5], ["O", "8i", 0.2091, 0.2091, 0.3637]], "relaxed_in": "r²SCAN", "starting_structure": "a calculated one from the Alexandria database"}, "ground_state": {"method": "r²SCAN", "program": "our DFT code", "energy_above_hull_meV_per_atom": 79, "magnetic_order": "none"}, "notes_on_the_results": {"notes": ["Aligned by the mean electrostatic potential, HSE06's valence-band top lies 0.85 eV below r²SCAN's, and its conduction-band bottom 0.36 eV above r²SCAN's, whose gap is 0.44 eV with the supercell's settings. Unless it is said below, a deep level stays put while those edges move, so its depth changes by that edge's shift.", "The formation energies and levels are from single points in our DFT code with r²SCAN, at the same k-point, on the structures that VASP relaxed: the perfect cell's and the defect's at a charge of +1. The elements' energies are our DFT code's too, as the chemical potentials are. The structures, the spins, the orbitals that decide which states count and the band masses are VASP's. So are r²SCAN's own gap and band edges above.", "The level (+1/0) is shallow: no deeper state of its electron was found by a search that began in PBEsol, and a hydrogen-like model with a calculated band mass of 0.19 free-electron masses binds it by roughly 0.027 eV.", "At a charge of +1, it has 4 O at 1.87 Å, where Zn had 4 O at 1.99 Å.", "By these energies the crystal can't form from O₂ at 1000 K and 1 bar (−1.10 eV for O), so, of the growths that its competing phases allow, the one that needs the least of that gas is taken, whether or not it is the best. These energies put the crystal 79 meV per atom above its competing phases of other formulas, so it is taken as level with them, which narrows the chemical potentials' range or fixes them.", "At a charge of −1 the extra electrons spread widely from each of the search's usual starting structures that settled in PBEsol, whose conduction band lies too low. So three distorted starting structures were relaxed again at a k-point where that band lies 1.03 eV higher. None gave a settled structure with those electrons localised in the gap. A DX centre isn't ruled out.", "With the Fermi level less than 0.65 eV above the valence-band top its energy is below zero, so it would form until it had pushed the Fermi level back. No growth is in equilibrium with so unstable a crystal. Its own atoms' chemical potentials are on average 0.08 eV higher than those that are used, and one element's may be many times that, which would shift the formation energies, but not the levels."]}, "run_times": {"this_property": ["Our DFT code, r²SCAN single point, 3 runs: from 4 s (8 atoms, 5×5×5 k-mesh) to 22 s (64 atoms, 1 k-point, charged cell) on 4 vCPUs, summing to 47 s.", "Our DFT code, HSE06 single point (8 atoms, 6×6×6 k-mesh): 22 s on 16 vCPUs (AMD EPYC).", "Our DFT code, r²SCAN single point with band energies (8 atoms, 6×6×6 k-mesh, bands at 4 k-points): 7 s on 4 vCPUs (AMD EPYC).", "Our DFT code, r²SCAN DFPT Γ-point phonons, permittivity and Born charges with their ground state (8 atoms, 432 k-points, 12×12×12 k-mesh for the density and further k-points of its own for the field's response): 2.1 min on 16 vCPUs (AMD EPYC).", "pydefect, finite-size charge corrections, 8 runs: 2 s each on 4 vCPUs, summing to 16 s.", "Its runs, timed or not, include those on the perfect crystal, and any on an element, but not those behind its hull of competing phases."]}}